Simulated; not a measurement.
{"material": "amorphous SiO₂/largely crystalline HfO₂ with an oxide layer of 75% Ge and 25% B", "family": "dipole layers between amorphous silica and largely crystalline hafnia", "design": {"dopant": "Ge", "codopant": "B", "share": 25}, "added_cations_1e14_per_cm2": {"B": 1.81, "Ge": 5.44}, "method": "Learned potentials made this structure. NEP89 quenched the two films, and PET-MAD relaxed them, and then, with every mass set to 25 u, melted the middle of the stack at 5000 K, held it at 3200 K for 4.5 ps, cooled it to 1400 K in 9 ps and then to 100 K, and relaxed it. r²SCAN at 500 eV (PAW, Γ point, dipole correction) then relaxed it for up to 12 steps, towards 0.12 eV/Å. Atoms tagged 0 stayed where the potentials put them, and those tagged 2 moved as one body. The undoped stacks' and crystalline oxides' values were calculated beforehand in the DFT code, with the same PAW files. A threshold shift is the vacuum step of a blank, which is the same stack with a layer of HfO₂, less this stack's.", "check_against_measurements": "This method missed its check: for six elements, differences between mean shifts were 0.32 V off, where 0.25 was allowed and predicting no change gives 0.44. That supports a large change's direction, and not its size. The other quantities are unchecked. No measured shift was compared for B. No measured shift was compared for Ge.", "limits": "There is no silicon channel, gate metal or fixed charge, and the layer was put at the interface by hand. The potentials have no explicit long-range electrostatics. PET-MAD's energies favour large dipoles more than r²SCAN's do, so it probably exaggerates differences between layers. The slab's free faces can set its gap. The melt's height is fixed by an assumed volume for each oxide, which the added thickness mostly repeats.", "note": "This is one small glass. Its step scatters from glass to glass by 0.6 to 1.2 V, depending on the layer, so only the mean of many is a prediction. A state's shares are as the DFT code divides it among the atoms, and another division would give other shares.", "zero_of_the_shifts": "The blank only adds HfO₂ to HfO₂, which should shift nothing, yet its vacuum step lies 0.26 ± 0.05 V from that of the stack with no layer, for an unknown cause. So the zero of these shifts is unsure by about that much, and those from the blank were mostly more negative than the measured ones. This layer's mean shift is negative from the blank and positive from the stack with no layer, so the calculation doesn't show which way it moves a threshold.", "threshold_shift_of_all_cells_V": {"mean": -0.161, "standard_error": 0.087, "cells": 124, "mean_from_the_stack_with_no_layer": 0.099}, "r2SCAN": {"vacuum_step_hafnia_less_silica_eV": -1.706, "slab_gap_eV": 4.031, "highest_filled_state_shares": {"Si": 0.0, "O": 0.96, "Hf": 0.02, "Ge": 0.01, "B": 0.0}, "lowest_empty_state_shares": {"Si": 0.01, "O": 0.55, "Hf": 0.22, "Ge": 0.21, "B": 0.01}, "threshold_shift_V": 0.08, "largest_force_left_eV_per_angstrom": 0.374, "dopants": {"B": {"effective_coordination_number": 2.99, "oxygen_bond_angstrom": 1.379, "share_of_its_oxygens_on_Si": 0.0, "share_of_its_oxygens_on_Hf": 0.5}, "Ge": {"effective_coordination_number": 4.37, "oxygen_bond_angstrom": 1.789, "share_of_its_oxygens_on_Si": 0.18, "share_of_its_oxygens_on_Hf": 0.55}}, "Si_O_Si_bridges": 44, "oxygens_on_one_Si": 8, "O_O_bonds": 0}, "structure_from_the_learned_potentials": {"cell_angstrom": [10.5, 10.5, 29.0], "elements": "Si Si O O Si O O Si O Si Si Si O O O O Si Si O O O O Si O O O O O Si O Si O O O O O Si O Si O Si O O O O O O O O O Si O Si Si Si Si O Si O O O O O Si Si O O O O O O Si O O O O O O Hf O O O O O Hf O O Hf O Hf O O Hf O O O Hf Hf O Hf Hf O O Hf O O O O Hf Hf O Hf Hf Hf O O O O Hf O O O O O O O Hf O Hf Hf O O Hf O O O O Hf Hf Hf O Hf O O O O O O O O O Ge Ge O Ge Ge B O Ge B Ge O O O O O O", "tags": "10011110111001011101001010100101101010011100011111101000111000010011101011221221211222222111112112122221121222212121111222111111212221212121112211111111111111111111111", "positions_angstrom": [[7.356, 7.58, 13.575], [10.06, 7.42, 6.29], [2.42, 7.739, 7.428], [3.64, 8.303, 9.805], [3.905, 0.696, 14.097], [0.585, 3.431, 9.486], [5.878, 5.862, 9.833], [6.4, 3.985, 6.836], [5.794, 10.342, 10.735], [2.842, 1.811, 11.674], [9.138, 0.878, 11.715], [7.18, 6.887, 5.983], [9.618, 8.591, 7.341], [4.436, 2.157, 11.596], [2.889, 2.609, 8.352], [0.705, 9.351, 9.586], [0.442, 3.451, 11.123], [7.122, 4.77, 9.595], [6.654, 5.325, 5.893], [10.347, 4.868, 11.713], [2.307, 5.9, 5.632], [6.117, 7.909, 5.253], [4.645, 5.464, 10.854], [0.992, 3.598, 6.826], [3.98, 4.252, 10.016], [8.722, 7.001, 5.424], [9.956, 7.447, 11.019], [6.251, 1.048, 8.4], [8.091, 9.01, 7.706], [5.228, 4.858, 12.224], [3.432, 8.661, 8.278], [2.225, 0.88, 10.493], [2.758, 0.817, 12.978], [0.709, 1.144, 8.274], [6.751, 3.422, 10.459], [4.889, 4.062, 7.406], [9.239, 6.068, 11.484], [2.571, 5.163, 8.107], [4.986, 8.916, 5.878], [1.736, 8.415, 11.778], [1.591, 0.143, 9.193], [8.798, 0.53, 15.652], [0.806, 8.001, 5.386], [0.138, 6.085, 7.05], [6.625, 2.439, 6.255], [5.451, 0.21, 13.386], [8.129, 1.046, 10.449], [8.3, 6.464, 12.785], [10.015, 2.231, 11.662], [8.401, 5.524, 10.208], [3.219, 8.012, 11.323], [2.778, 10.134, 8.271], [0.32, 8.797, 11.057], [1.266, 2.675, 8.161], [3.678, 4.028, 8.472], [6.469, 0.862, 6.775], [3.488, 6.436, 11.394], [5.661, 9.586, 12.147], [6.697, 2.901, 13.35], [7.447, 4.266, 8.035], [7.717, 10.283, 6.719], [4.834, 8.659, 7.484], [3.55, 8.438, 5.191], [6.951, 0.271, 9.674], [1.484, 5.181, 6.881], [7.299, 7.582, 7.469], [1.92, 3.144, 11.766], [7.726, 9.425, 9.2], [8.278, 0.694, 13.048], [5.354, 0.035, 5.85], [6.952, 8.681, 12.408], [2.321, 7.546, 5.813], [2.916, 0.806, 20.06], [4.304, 2.139, 14.658], [3.729, 4.318, 23.758], [6.174, 7.812, 23.805], [5.781, 2.224, 19.183], [6.494, 6.06, 21.993], [7.611, 0.812, 22.273], [2.527, 4.144, 20.208], [3.773, 6.057, 21.797], [10.5, 7.408, 19.404], [5.597, 9.691, 18.809], [9.028, 9.56, 21.796], [7.612, 4.311, 22.279], [8.982, 7.812, 23.754], [3.728, 0.813, 23.748], [2.362, 7.809, 22.275], [6.169, 0.808, 23.798], [4.321, 7.115, 15.417], [8.246, 0.839, 20.104], [3.064, 4.256, 17.896], [4.8, 10.47, 16.963], [4.763, 6.393, 17.305], [8.976, 0.814, 23.75], [10.392, 4.547, 19.936], [8.942, 6.014, 19.642], [10.276, 6.06, 23.382], [3.708, 10.125, 15.259], [2.363, 4.311, 22.279], [5.027, 9.558, 23.377], [6.493, 2.562, 21.991], [1.248, 9.561, 21.995], [6.99, 1.285, 14.373], [4.69, 7.384, 19.5], [6.173, 4.307, 23.809], [2.064, 6.266, 18.836], [9.021, 2.565, 21.797], [5.025, 6.059, 23.385], [2.359, 0.812, 22.278], [3.772, 2.568, 21.799], [6.643, 3.787, 18.328], [7.614, 7.81, 22.279], [3.918, 2.676, 19.51], [1.244, 6.06, 21.988], [8.648, 2.548, 17.859], [7.975, 4.127, 20.068], [8.189, 8.42, 14.72], [9.473, 2.602, 19.753], [8.98, 4.318, 23.755], [3.776, 9.558, 21.793], [1.242, 2.561, 21.988], [5.059, 4.61, 19.444], [7.836, 7.83, 20.057], [2.981, 9.62, 17.964], [5.691, 3.727, 16.692], [1.713, 0.722, 18.158], [8.346, 8.981, 17.639], [10.275, 9.559, 23.384], [3.801, 3.638, 15.912], [0.924, 7.808, 23.805], [0.918, 0.812, 23.806], [5.024, 2.56, 23.384], [7.458, 5.956, 18.234], [0.923, 4.308, 23.805], [3.546, 1.694, 17.628], [3.732, 7.811, 23.747], [3.854, 9.314, 19.73], [10.274, 2.561, 23.382], [6.293, 7.737, 18.174], [0.89, 2.537, 18.905], [9.01, 9.578, 19.612], [6.498, 9.559, 21.985], [9.022, 6.062, 21.797], [0.207, 4.866, 17.511], [5.56, 8.571, 16.507], [4.265, 8.792, 12.278], [4.044, 5.28, 14.948], [0.215, 6.285, 15.196], [1.829, 3.724, 15.448], [2.303, 7.492, 15.515], [9.057, 9.206, 16.004], [0.416, 4.619, 15.77], [10.068, 10.04, 11.744], [9.61, 1.972, 16.424], [1.353, 4.367, 18.821], [0.95, 7.439, 15.544], [9.586, 3.409, 15.398], [3.92, 5.811, 18.785], [1.364, 7.307, 19.458], [5.784, 3.245, 11.935], [0.634, 1.191, 16.583], [0.212, 8.598, 15.951], [2.172, 8.15, 20.154], [6.275, 0.915, 16.176], [5.973, 7.093, 14.214], [0.179, 10.424, 19.179]]}, "structure_after_r2SCAN": {"cell_angstrom": [10.5, 10.5, 29.0], "elements": "Si Si O O Si O O Si O Si Si Si O O O O Si Si O O O O Si O O O O O Si O Si O O O O O Si O Si O Si O O O O O O O O O Si O Si Si Si Si O Si O O O O O Si Si O O O O O O Si O O O O O O Hf O O O O O Hf O O Hf O Hf O O Hf O O O Hf Hf O Hf Hf O O Hf O O O O Hf Hf O Hf Hf Hf O O O O Hf O O O O O O O Hf O Hf Hf O O Hf O O O O Hf Hf Hf O Hf O O O O O O O O O Ge Ge O Ge Ge B O Ge B Ge O O O O O O", "tags": "10011110111001011101001010100101101010011100011111101000111000010011101011221221211222222111112112122221121222212121111222111111212221212121112211111111111111111111111", "positions_angstrom": [[7.506, 7.336, 13.4], [10.06, 7.42, 6.29], [2.42, 7.739, 7.428], [3.608, 8.247, 9.792], [4.197, 0.235, 14.045], [0.656, 3.39, 9.52], [5.93, 5.867, 9.845], [6.4, 3.985, 6.836], [5.739, 10.07, 10.592], [2.922, 1.655, 11.739], [9.107, 0.809, 11.918], [7.18, 6.887, 5.983], [9.618, 8.591, 7.341], [4.477, 2.06, 11.512], [2.889, 2.609, 8.352], [0.67, 9.373, 9.632], [0.513, 3.301, 11.146], [7.163, 4.764, 9.578], [6.654, 5.325, 5.893], [10.444, 4.738, 11.679], [2.307, 5.9, 5.632], [6.117, 7.909, 5.253], [4.673, 5.447, 10.834], [0.992, 3.598, 6.826], [3.998, 4.241, 10.004], [8.722, 7.001, 5.424], [10.083, 7.342, 10.997], [6.251, 1.048, 8.4], [8.091, 9.01, 7.706], [5.26, 4.79, 12.161], [3.432, 8.661, 8.278], [2.251, 0.774, 10.548], [2.984, 0.649, 13.058], [0.709, 1.144, 8.274], [6.781, 3.401, 10.388], [4.889, 4.062, 7.406], [9.373, 5.931, 11.365], [2.571, 5.163, 8.107], [4.986, 8.916, 5.878], [1.778, 8.439, 11.801], [1.586, 0.134, 9.206], [9.483, -0.362, 15.79], [0.806, 8.001, 5.386], [0.138, 6.085, 7.05], [6.625, 2.439, 6.255], [5.684, 0.016, 13.246], [7.901, 0.94, 10.798], [8.376, 6.204, 12.619], [10.043, 2.085, 11.588], [8.523, 5.455, 10.077], [3.238, 7.965, 11.323], [2.778, 10.134, 8.271], [0.328, 8.765, 11.094], [1.266, 2.675, 8.161], [3.678, 4.028, 8.472], [6.469, 0.862, 6.775], [3.486, 6.383, 11.39], [5.801, 9.383, 12.048], [6.69, 2.791, 13.219], [7.447, 4.266, 8.035], [7.717, 10.283, 6.719], [4.834, 8.659, 7.484], [3.55, 8.438, 5.191], [6.926, 0.239, 9.704], [1.484, 5.181, 6.881], [7.299, 7.582, 7.469], [1.951, 2.959, 11.871], [7.852, 9.504, 9.195], [8.504, 0.819, 13.412], [5.354, 0.035, 5.85], [7.138, 8.529, 12.311], [2.321, 7.546, 5.813], [3.529, -0.169, 19.966], [4.751, 1.57, 14.791], [4.416, 3.345, 23.628], [6.861, 6.839, 23.676], [6.499, 1.356, 18.962], [7.181, 5.087, 21.864], [8.298, -0.161, 22.144], [3.207, 3.171, 20.084], [4.46, 5.084, 21.667], [11.124, 6.461, 19.286], [6.191, 8.77, 18.685], [9.715, 8.587, 21.667], [8.298, 3.338, 22.15], [9.669, 6.839, 23.624], [4.415, -0.16, 23.619], [3.049, 6.836, 22.145], [6.856, -0.165, 23.668], [4.678, 6.468, 15.265], [8.925, -0.126, 19.965], [3.631, 3.315, 17.781], [5.344, 9.625, 16.809], [5.237, 5.334, 17.066], [9.662, -0.159, 23.62], [11.026, 3.6, 19.871], [9.582, 5.062, 19.492], [10.963, 5.087, 23.253], [4.104, 9.557, 15.138], [3.049, 3.338, 22.15], [5.714, 8.585, 23.247], [7.18, 1.589, 21.861], [1.935, 8.588, 21.866], [6.971, 1.366, 14.538], [5.298, 6.436, 19.303], [6.86, 3.334, 23.679], [2.666, 5.295, 18.74], [9.708, 1.592, 21.667], [5.712, 5.086, 23.255], [3.046, -0.161, 22.148], [4.459, 1.595, 21.669], [7.348, 2.908, 18.081], [8.301, 6.837, 22.149], [4.634, 1.71, 19.418], [1.93, 5.086, 21.858], [9.279, 1.725, 17.702], [8.593, 3.187, 19.899], [8.424, 7.854, 14.64], [10.059, 1.663, 19.614], [9.667, 3.345, 23.625], [4.462, 8.585, 21.663], [1.929, 1.588, 21.858], [5.7, 3.665, 19.182], [8.481, 6.841, 19.948], [3.556, 8.674, 17.823], [6.619, 2.761, 16.227], [2.316, -0.195, 18.006], [8.797, 7.977, 17.544], [10.962, 8.586, 23.254], [4.412, 3.232, 15.834], [1.611, 6.835, 23.675], [1.605, -0.161, 23.677], [5.711, 1.588, 23.254], [8.06, 5.016, 18.072], [1.61, 3.335, 23.675], [4.201, 0.734, 17.649], [4.418, 6.838, 23.618], [4.45, 8.392, 19.578], [10.96, 1.588, 23.252], [6.882, 6.826, 18.001], [1.481, 1.556, 18.877], [9.627, 8.589, 19.458], [7.185, 8.586, 21.856], [9.708, 5.089, 21.667], [0.804, 3.907, 17.451], [5.97, 7.649, 16.437], [4.37, 8.646, 12.261], [4.676, 4.661, 14.629], [0.588, 5.436, 15.187], [2.513, 3.159, 15.287], [2.676, 6.666, 15.39], [9.469, 8.399, 15.909], [0.978, 3.797, 15.692], [9.967, 9.91, 11.839], [10.28, 1.113, 16.265], [1.962, 3.388, 18.754], [1.316, 6.604, 15.439], [10.235, 2.568, 15.261], [4.511, 4.887, 18.662], [1.986, 6.349, 19.348], [5.802, 3.176, 11.839], [1.407, 0.556, 16.435], [0.599, 7.76, 15.771], [2.805, 7.187, 20.034], [6.79, 0.006, 15.983], [6.069, 6.874, 13.918], [0.759, 9.37, 18.836]]}, "run_times": ["melt and quench of 2 cells with the learned potential PET-MAD, 64 runs (167 atoms): 2,628 to 5,734 s each on 4 vCPUs (AMD EPYC, Intel Xeon).", "r²SCAN relaxation, 127 runs (167 atoms): 89 to 947 s each on 16 vCPUs (AMD EPYC, Intel Xeon).", "HSE06 single point, 4 runs (167 atoms): 550 to 1,149 s each on 16 vCPUs (AMD EPYC, Intel Xeon)."]}